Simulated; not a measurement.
{"step": "TiCl4* + Al* → TiCl3* + AlCl*", "face": "Al₃Ti(110)", "about": "Part of a network of reactions for the thermal atomic layer deposition of Al3Ti on itself. The slab was cut from the crystal at rev-vdW-DF2's lattice (a = 3.833, c = 8.610 Å), and is 8.1 Å thick, with its lowest 57% of atoms held and Al outermost. In rev-vdW-DF2 it had the lowest surface energy of 23 endings of 9 low-index faces that aren't polar, each in its smallest cell, at chemical potentials midway between those of the film's equilibria with its two neighbouring solids. In rev-vdW-DF2's tests of this slab with Cl, CO and an adatom, a finer k-mesh than the energies' moved an energy of adsorption by up to 0.03 eV (1.9%), a wider cell (where the site was the same) by 0.007 eV (0.5%), and more held layers by 0.07 eV (4.5%), where the percentages are of those energies' mean size.", "method": "Plane-wave PAW DFT in our DFT code. rev-vdW-DF2 made the structures and vibrations, from starts that learned potentials proposed, and r²SCAN+rVV10, optB88-vdW and RPBE are single points on those structures. optB88-vdW is close kin to rev-vdW-DF2, so their agreement shows little, and RPBE has no dispersion, so it binds large fragments too weakly. A star marks what is adsorbed. Each fragment is alone in its cell on a clean face, where a film that grows is crowded and rough. Energies are electronic, with no zero-point energy unless they say so. The slab is Al66Ti18, with its lowest 48 atoms held, in a cell of 1.40 nm² by 25 Å, with a dipole correction. Its k-mesh is 2×2 shifted for structures and 3×3 shifted for energies, which are extrapolated from a Gaussian smearing of 0.2 eV. Each energy had a search for lower electronic states. rev-vdW-DF2's also tested for a magnet, and the other methods have spin only where it found one. Wavenumbers are with the slab held still, so by the reduced mass the stretch of a bond to one of its atoms is too low, by up to about half where that atom is much the lighter. Reactants and products are each at their lowest found, and apart, from runs that aren't among those timed here. For a metal complex that any cycle doses, a whole silane, H2, O2, O3 and N2O, that is only among the forms in which it lands from the gas. Atoms count as bonded within 1.22 times the sum of their covalent radii plus 0.1 Å, and hollows of different stacking aren't told apart.", "search": "The learned potential PET-MAD began 18 scans and 40 guesses with the bonds half made, and refined the lowest, which it also tried at 24 other places. Another learned potential climbed from 32 copies of the lowest tops. DFT tried 4 of the lowest paths, and a lower one may exist. Moves between sites and conformers are taken to be faster than the step. One calculator jumped between all these structures, which is the likely cause of any warning on its trajectory's energy.", "known_errors": ["Against 15 barriers of small molecules on Ru, Rh, Ir and NiAl, derived from measurements (three are those of functionals that match molecular beams, one of them RPBE), the mean absolute error was 0.41 eV (46% of the mean size) in rev-vdW-DF2, 0.50 (55%) in r²SCAN+rVV10, 0.35 (39%) in optB88-vdW and 0.16 (18%) in RPBE. On average rev-vdW-DF2 put the 7 from the gas 0.56 eV (77%) too low, the 5 splittings on the surface 0.29 eV (31%) too low and the 3 recombinations 0.28 eV (22%) too high. In rev-vdW-DF2, 29 differences between them of over 0.2 eV (0.87 on average) were 58% off, and 86% had the right sign. So rev-vdW-DF2 missed our pass mark (0.2 eV and 25%, with differences under 50% off and 85% right in sign). RPBE met it. Trends between faces are barely tested. No measured case had a halogen, a precursor or a large ligand, or was on Mo or a silicide.", "In all 26 whole reactions that were checked against tabulated enthalpies (of metal halides, carbonyls and RuO₄), all four methods put the way from the gaseous precursor to the film too far uphill, by a mean 1.6 to 1.9 eV a molecule (47% to 57% of the mean size). Their spread doesn't show this error, and how it's shared among the steps is unknown.", "A random 162 steps were searched again on PET-MAD alone, about three times as hard and from another seed. In rev-vdW-DF2 its top was over 0.1 eV lower (about 14% of a typical barrier) in 24, and that much higher in 11. Only 10 of the lower ones were converged saddles that lead to the products, and those were at most 0.5 eV lower.", "As a test of the program alone, VASP made r²SCAN+rVV10 single points on the same structures for 1099 steps of smaller fragments without spin. Its barriers differed from our DFT code's by a mean 0.004 eV (0.6% of their mean size), and by at most 0.03."], "outcome": "The top is a saddle that was converged on DFT's forces, with a negative curvature along its mode. DFT relaxations from its two sides gave the structures before and after it. Those could stop at 0.05 eV/Å, so either may be a shelf and no true minimum.", "top_above_the_reactants_eV": {"rev-vdW-DF2": 0.75, "r²SCAN+rVV10": 0.77, "optB88-vdW": 0.76, "RPBE": 0.82, "range": "0.07 eV, 9% of their mean size (0.02 eV without RPBE)"}, "reaction_energy_eV": {"rev-vdW-DF2": 0.13, "r²SCAN+rVV10": -0.03, "optB88-vdW": 0.12, "RPBE": -0.1, "range": "0.23 eV, of values near zero (0.16 eV without RPBE)", "signs": "differ, but only by RPBE's"}, "rates": {"about": "By transition-state theory, at kT/h over the highest in free energy of the top and the two sides, with no tunnelling, diffusion or count of equivalent paths. Where two fragments meet, a constant is per site, and is to be multiplied by both coverages. The adsorbate's atoms vibrate harmonically on a rigid slab, with imaginary modes and those under 50 cm⁻¹ raised to that, which understates the entropy of what is loosely bound.", "°C": [200, 300, 400], "forward": {"rev-vdW-DF2_zero_point_change_to_the_top_eV": -0.02, "rev-vdW-DF2_prefactor_over_the_top_at_300_°C_per_s": "1.3e+13", "log10_rate_constant_per_s": {"rev-vdW-DF2": [5.3, 6.7, 7.7], "r²SCAN+rVV10": [5.1, 6.5, 7.5], "optB88-vdW": [5.2, 6.6, 7.6], "RPBE": [4.6, 6.1, 7.2], "range": [0.7, 0.6, 0.5], "range_without_RPBE": [0.2, 0.2, 0.2]}}, "backward": {"rev-vdW-DF2_zero_point_change_to_the_top_eV": -0.01, "rev-vdW-DF2_prefactor_over_the_top_at_300_°C_per_s": "9.3e+11", "log10_rate_constant_per_s": {"rev-vdW-DF2": [5.5, 6.6, 7.4], "r²SCAN+rVV10": [3.6, 5.1, 6.1], "optB88-vdW": [5.3, 6.5, 7.3], "RPBE": [2.3, 4.0, 5.2], "range": [3.2, 2.6, 2.2], "range_without_RPBE": [1.9, 1.5, 1.3]}}}, "in_rev-vdW-DF2": {"apart": {"TiCl4*": "Ti to 4 Al and 1 Ti; Cl to 1 Al (×4)", "Al*": "Al to 5 Al", "AlCl*": "Al to 4 Al and 1 Ti", "TiCl3*": "Ti to 4 Al and 1 Ti; Cl to 1 Al (×3)"}, "along_the_path": {"before": {"eV_against_the_top_on_the_structures_mesh": -0.78, "parting_Ti1–Cl2_Å": 2.43, "forming_Cl2–Al6_Å": 4.74, "bonded": "Ti to 4 Al and 1 Ti; Cl to 1 Al (×4); Al to 5 Al"}, "top": {"eV_against_the_top_on_the_structures_mesh": 0.0, "parting_Ti1–Cl2_Å": 2.98, "forming_Cl2–Al6_Å": 2.45, "bonded": "Ti to 4 Al and 1 Ti; Cl to 1 Al (×4); Al to 4 Al and 1 Ti"}, "after": {"eV_against_the_top_on_the_structures_mesh": -0.61, "parting_Ti1–Cl2_Å": 5.38, "forming_Cl2–Al6_Å": 2.12, "bonded": "Ti to 4 Al and 1 Ti; Cl to 1 Al (×3); Al to 4 Al and 1 Ti"}}, "at_the_top": {"bonds_to_the_slab_Å": {"Ti1–Ti(s)": [2.74], "Ti1–Al(s)": [2.95, 2.96, 2.98, 2.99], "Cl2–Al(s)": [2.53], "Cl3–Al(s)": [2.35], "Cl4–Al(s)": [2.38], "Cl5–Al(s)": [2.49], "Al6–Ti(s)": [2.58], "Al6–Al(s)": [2.76, 2.78, 3.03, 3.06]}, "own_bonds_Å": {"Ti1–Cl3": 2.42, "Ti1–Cl4": 2.41, "Ti1–Cl5": 2.35, "Cl2–Al6": 2.45}, "bader_charge_e": -1.6, "bader_charges_e": {"Ti1": 1.2, "Cl2": -0.84, "Cl3": -0.75, "Cl4": -0.75, "Cl5": -0.73, "Al6": 0.27}, "work_function_eV": {"clean": 4.3, "with_it": 4.5}, "d_band_centre_of_the_bonded_atoms_when_clean_eV": 1.23, "moment_of_the_cell_μB": 0.17, "largest_move_of_a_slab_atom_Å": 0.14, "wavenumbers_cm-1": "97i 49 64 80 84 106 129 131 135 149 162 166 185 202 256 275 287 339", "structure_Å": "Ti1 0.00 0.00 1.54; Cl2 -1.64 2.31 2.45; Cl3 1.49 -1.72 2.38; Cl4 1.57 1.63 2.37; Cl5 -1.81 -1.25 2.36; Al6 -2.45 4.29 1.26; Ti(s) -0.04 -0.02 -1.20; Al(s) -1.45 -2.16 0.07; Al(s) 1.37 2.16 0.06; Al(s) 1.34 -2.20 0.08; Al(s) -1.40 2.08 -0.06; Ti(s) -2.77 4.23 -1.31; Al(s) -1.35 6.53 0.07; Al(s) -4.15 2.12 -0.07; Al(s) -4.14 6.47 -0.01"}}, "doubts": ["Some of these results are doubtful; see the notes after them."], "notes_on_the_results": {"doubts": ["TiCl3* has a moment in r²SCAN+rVV10 that differs from rev-vdW-DF2's by over 2 μB, so that energy may include the slab's own magnetism."]}, "run_times": ["a search for a fragment's poses with the learned potential PET-MAD (89 atoms): 658 s on 16 vCPUs (AMD EPYC).", "a search for a step's saddles with the learned potential PET-MAD (90 atoms): 816 s on 16 vCPUs (AMD EPYC).", "rev-vdW-DF2 search for a saddle and its ends in our DFT code, with the learned potential PET-MAD choosing the steps, 2 runs (90 atoms): 583 to 2,192 s each on 16 vCPUs (AMD EPYC).", "rev-vdW-DF2 relaxation of a slab in our DFT code (84 atoms): 22 s on 16 vCPUs (AMD EPYC).", "rev-vdW-DF2 single point on a slab in our DFT code, with a search for lower electronic states, 3 runs (84 to 90 atoms): 16 to 326 s each on 16 vCPUs (AMD EPYC, Intel Xeon).", "r²SCAN+rVV10 single point on a slab in our DFT code, with a search for lower electronic states, 2 runs (84 to 90 atoms): 87 to 842 s each on 16 vCPUs (AMD EPYC).", "optB88-vdW single point on a slab in our DFT code, with a search for lower electronic states, 2 runs (84 to 90 atoms): 23 to 136 s each on 16 vCPUs (AMD EPYC).", "RPBE single point on a slab in our DFT code, with a search for lower electronic states, 2 runs (84 to 90 atoms): 21 to 754 s each on 16 vCPUs (AMD EPYC, Intel Xeon).", "searches for saddles and their ends with a learned potential, and not DFT (90 atoms): 34 s on one shared H100.", "rev-vdW-DF2 force constants of an adsorbate by finite differences in our DFT code (90 atoms): 2,292 s on 16 vCPUs (Intel Xeon)."]}